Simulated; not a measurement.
{"formula": "Zr2PdPtCu2Al2", "space_group": "P-4m2", "property": "optical response and colour of a metal", "method": {"name": "r²SCAN", "program": "dft", "known_error": "In our tests on 21 metals, its reflectance near 633 nm missed the measured one by 4 percentage points in the median, but by 19 to 28 in copper, TiN and AuAl₂, and in an earlier test by 38 in VN."}, "notes": ["The spectrum is that of independent particles, without local fields or spin–orbit coupling. The free electrons' damping isn't calculated, but taken as 0.1 eV. The transitions between bands are smeared by 0.1 eV, and their lifetimes, which would smooth peaks and dips, are left out.", "A reflectance is a flat surface's at normal incidence, and the colour is that of its mirror reflection in daylight. They and ε are means over polarisations. The film is free-standing and has that mean ε, and the sunlight is AM1.5G. The sphere is far smaller than the wavelength, and a value for a range is a mean over photon energy. The dip is the lowest clear local minimum from 390 to 750 nm, and its place is only rough.", "r²SCAN puts the filled d bands of Cu too high, so any transitions from them begin too low, in a true metal by some tenths of an eV.", "The lowest plasmon is taken as the first energy at which ε₁ rises through zero with an ε₂ under 2, or under 5 if that zero is sharp. The strongest peak of energy loss can lie far higher. Over 8 eV ε₁ often grazes zero, so the plasmon can be many eV wide, and another zero could have counted. Its energy hasn't been tested against measurement."], "values": {"unscreened_plasma_energy_of_free_electrons_eV": 3.31, "least_unscreened_plasma_energy_over_polarisations_eV": 3.25, "polarisation_of_plasmon_and_onset": "none, as they are those of the mean ε", "lowest_plasmon_eV": 14.9, "interband_onset_eV": null, "reflectance_percent": {"450 nm": 41, "550 nm": 42, "633 nm": 48, "650 nm": 50}, "permittivity_at_633_nm": {"ε1": 0.36, "ε2": 14}, "dip_in_reflectance": {"wavelength_nm": 420, "reflectance_percent": 37}, "interband_ε2": {"0.5 eV": 2.6, "0.75 eV": 12, "1 eV": 43, "1.25 eV": 34, "1.5 eV": 27, "2 eV": 13, "3 eV": 11, "5 eV": 14}, "colour_CIELAB": {"L*": 72, "a*": 1, "b*": 2, "C*": 2}, "sunlight_absorbed_by_an_opaque_piece_percent": 49, "daylight_through_a_10_nm_film_percent": 32, "width_of_hyperbolic_range_eV": 0.0, "absorption_of_a_small_sphere_in_water_um2_per_um3": {"400 to 700 nm": 15, "700 to 1350 nm": 4.6}, "mean_interband_ε2_from_800_to_2500_nm": 26}, "structure": {"cell": {"a": 4.475, "c": 6.337}, "sites": [["Zr", "2g", 0, 0.5, 0.2497], ["Pd", "1a", 0, 0, 0], ["Pt", "1c", 0.5, 0.5, 0.5], ["Cu", "1b", 0.5, 0.5, 0], ["Cu", "1d", 0, 0, 0.5], ["Al", "2g", 0, 0.5, 0.7507]], "relaxed_in": "r²SCAN", "starting_structure": "a calculated one from the Open Quantum Materials Database"}, "ground_state": {"method": "r²SCAN", "program": "dft", "energy_above_hull_meV_per_atom": 51, "magnetic_order": "none"}, "notes_on_the_results": {"notes": ["The free electrons' plasma energy is 3.31 eV (3.3 across c and 3.2 along c). The mean ε₁ first rises through zero at 0.55 eV, but with an ε₂ of 8.3 that is too damped to count as a plasmon. The lowest zero that is sharp, or has little loss, is the plasmon at 14.90 eV.", "Up to 8 eV, the mean ε₂ of the transitions between bands has local peaks of 42 at 1.0 eV and 16 at 3.7 eV. It is already over 1 at 0.3 eV, the lowest energy that is looked at, so no onset is given. A clear window, in which it stays under 1 just above the plasmon, is looked for only where the plasmon lies under 5 eV.", "Between 0.5 and 5 eV, a small sphere of it in water absorbs with its most prominent peak at 2.79 eV, where its cross-section for each volume is 20 μm² per μm³ and ε is 2.9 + 11i for the polarisation that absorbs most. By 5 eV that cross-section has risen further, to 37. The sphere's plasmon needs ε₁ near −3.5 and a small ε₂."]}, "run_times": {"this_property": ["r²SCAN single point with independent-particle optics (8 atoms, 490 k-points, 245-point k-mesh for the optics, 113 bands, k·p interpolation between the k-points): 72 s on 4 vCPUs (AMD EPYC)."]}}